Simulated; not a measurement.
{"formula": "BaPdAs", "space_group": "P-6m2", "property": "surface energy and work function", "of": {"face": "(1 0 -1 0)", "terminations": ["half a plane of Ba, with Pd at 1.25 Å beneath it as cut", "half a plane of Ba, with As at 1.25 Å beneath it as cut"]}, "method": {"name": "r²SCAN+rVV10 on a slab", "program": "dft", "known_error": "In our r²SCAN tests, work functions were 0.2 eV too low on average and up to 0.7 (37 faces of 16 crystals), and five elements' mean surface energies within 21% of measurement; compounds' are untested."}, "notes": ["The surface stress is rough: in our test on one face of a metal, it went from 0.8 to 1.9 N/m with the mesh and the thickness.", "The cut leaves half of one plane on each side, and a face that ends in a whole plane can have very different values.", "The cut breaks 14.6 Ba–As (3.45 Å), 14.6 Ba–Pd (3.45 Å) and 4.9 Pd–As (2.51 Å) bonds per nm², for the two new faces together.", "The slab's two sides differ, so its energy and stress are their means, and any pair of numbers is in the order of the terminations.", "The slab is bare and stoichiometric. A learned potential (PET-OMat) chose its cut and starting positions, from which r²SCAN+rVV10 relaxed it, with its middle held. A reconstruction may have been missed, and no other thickness was tried."], "values": {"mean_surface_energy_J_per_m2": 1.17, "work_function_eV": [2.35, 2.39], "mean_tensile_surface_stress_averaged_over_directions_N_per_m": -0.2, "outer_atoms_move_out_from_slab_middle_A": [{"Ba": -0.29}, {"Ba": -0.2}]}, "structure": {"cell": {"a": 4.339, "c": 4.744}, "sites": [["Ba", "1a", 0, 0, 0], ["Pd", "1d", "1/3", "2/3", 0.5], ["As", "1f", "2/3", "1/3", 0.5]], "relaxed_in": "r²SCAN+rVV10", "starting_structure": "a calculated one from the Materials Project", "slab": {"atoms": 24, "thickness_A": 15.0, "surface_cell": {"a": 4.34, "b": 9.49, "gamma": 90.0}}}, "ground_state": {"method": "r²SCAN+rVV10", "program": "dft", "energy_above_hull_meV_per_atom": 0, "magnetic_order": "none"}, "notes_on_the_results": {"notes": ["Another cut of this face gives 1.12 J/m², as the mean of its two sides."]}, "run_times": {"this_property": ["The learned potential PET-OMat, first guess at the structure, which DFT may not use (3 atoms): 8 s on 4 vCPUs (AMD EPYC).", "The learned potential PET-OMat, screening and relaxations of candidate slabs, 3 runs (at most 112 atoms): from 25 s (1 face) to 93 s (12 faces) on 16 vCPUs (AMD EPYC), summing to 2.5 min.", "r²SCAN+rVV10 relaxation in a fixed cell, 4 runs (cell with vacuum): from 22 s (12 atoms, 72 k-points, 4 steps) to 82 s (24 atoms, 36 k-points, 6 steps) on 16 vCPUs (AMD EPYC), summing to 3.1 min.", "r²SCAN+rVV10 single point, 5 runs: from 18 s (12 atoms, 156 k-points, cell with vacuum) to 90 s (15 atoms, 169 k-points, cell with vacuum) on 16 vCPUs (AMD EPYC), summing to 3.9 min.", "r²SCAN+rVV10 single point, 3 runs: from 62 s (3 atoms, 2,808 k-points) to 2.0 min (3 atoms, 3,718 k-points) on 4 vCPUs (AMD EPYC), summing to 4.6 min.", "Together these used 2.8 vCPU-hours.", "These runs were for 4 cuts of its faces together."]}}